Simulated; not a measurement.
{"film": "amorphous Ga–Zn oxide (Ga:Zn = 2:1)", "defect": "an oxygen vacancy", "method": "Plane-wave PAW DFT in VASP 6.6.1, with the potentials In_d, Ga_d_GW, Zn, O and H, at 450 eV, in a periodic amorphous cell of about 72 metal atoms, made self-consistent at the one k-point (¼, ¼, ¼). Each run begins with a rough one in PBEsol, which in a charged cell gives a BRMIX warning, as it starts from neutral atoms. Every run is a single point at a structure that r²SCAN relaxed in our DFT code, in a cell that a learned potential had quenched. A defect's structure is a minimum from a search about one site. It needn't be the lowest there, nor its charge the stable one. The cell has one defect for about 100 O, and a uniform background cancels any charge. Its O are matched to the perfect film's by the least movement, which also names any vacant site, and a distance from the defect is from the nearest of that site and its H. r²SCAN and LAK are meta-GGAs, and HSE06 is a screened hybrid. A quadrupole coupling, as NMR sees it, is C_Q = eQV_zz/h, where V_zz is the largest principal value in size of the electric field gradient at the nucleus, with the atoms at rest and no spin. η is that tensor's asymmetry, from 0 to 1, and near 1 the sign of C_Q means little. Q is 2.85783 for ²H, −25.58 for ¹⁷O, 772 for ¹¹⁵In, 107 for ⁷¹Ga and 122 for ⁶⁷Zn, in mb (Pyykkö, Mol. Phys. 116, 1328, 2018), the last good to 8%. The cores are frozen, so their polarisation is left out. The atoms described are any H, any hydroxyl's O, the nearest metal to any H on metal and, where electrons are trapped, the nearby metal or pair of metals whose spheres gain most s electrons in r²SCAN. Beside an H, those must also match the metals that hold the electrons in our DFT code. If that leaves no O or no metal, the most changed one is added, which is that within 4 Å whose 1s level the defect moves most, up or down. In, Ga and Zn count as bonded to O within 2.65, 2.35 and 2.5 Å, and to H within 2.45, 2.2 and 2.25, and H to O within 1.3.", "film's_making": "The film is modelled by 8 cubic, periodic and stoichiometric cells of 168 atoms, with no surface and no hydrogen of their own. A learned potential cooled each from a melt, at 10 K/ps from 1,900 to 700 K, at no pressure. r²SCAN relaxed the cells to zero pressure, though a cube keeps a shear stress of about 1 GPa, and aged them: it put a vacancy (neutral, and +2) or a proton at each O, or a hydride beside each metal atom, relaxed, undid that and relaxed again, and kept any form that was over 0.04 eV lower with no O–O or metal–metal bond. A wider search can still find lower ones. A sputtered or ALD film isn't made so, and its structure may differ.", "known_errors": "Against PySCF's r²SCAN with all electrons in 11 small molecules, the gradients at In, Ga and Zn were on average 10 to 12% too small with the usual potentials, and 2 to 4% with semicore ones, which free the next s and p shells. With either they were about 4% too small at O, and 3% too large at H. In four cells of amorphous InGaZnO₄, semicore potentials raised In's by 10%, Ga's by 9% and Zn's by 4%. No value here is corrected for that. In five defects' cells with the usual potentials, a cutoff of 600 eV or four k-points moved an element's in r²SCAN by under 1% on average. No larger cell was tried, and no second code has repeated a film.", "lab_check": "Against seven measured couplings of Zn, Ga and O in crystalline oxides and hydroxides, r²SCAN's median miss was 20%, which misses our bar of 15%, LAK's 20% and HSE06's 18%. r²SCAN's were 20 to 26% too small at three Ga, 43% at the one Zn, and up to 17% too large at three O. With semicore potentials, which we tried afterwards, its median miss was 18%. We found none at In or H, or in a film.", "series": "Quadrupole couplings: oxygen vacancies in amorphous Ga–Zn oxide (Ga:Zn = 2:1)", "cell": {"name": "cell 1, site 96", "atoms_with_no_defect": "Ga48 Zn24 O96", "side_Å": 12.83, "film's_density_g/cm³": 5.08}, "charge": "0", "metals_about_the_vacant_site_in_the_perfect_film": "Ga2Zn", "atoms_within_4_Å_of_the_defect_or_described_below,_by_their_numbers_in_this_cell,_xyz_in_Å": "the vacant site: 0.00 0.00 0.00; Ga 12: -0.69 -0.42 1.20; Ga 17: -0.69 -0.65 -1.35; Zn 53: -0.13 2.33 0.47; O 141: -0.59 1.31 2.16; O 153: 0.88 -0.95 -2.44; O 76: -2.52 -0.82 1.05; O 79: 2.61 0.91 -0.80; O 103: -1.26 0.74 -2.50; O 158: 0.36 2.65 -1.34; O 102: -0.22 -1.93 2.29; O 128: 2.03 0.37 2.33; Ga 3: 2.54 -0.77 -1.62; O 121: -1.87 -2.11 -1.54; Ga 44: 2.88 1.31 0.97; O 123: 2.68 -2.21 -0.45; O 93: -1.98 2.91 -0.24; Ga 25: -1.67 2.52 -2.01; Ga 26: -2.78 -2.36 0.10; Zn 70: 0.42 0.72 -3.62; Ga 4: 2.09 2.50 -1.83; O 101: 2.34 3.06 1.01", "nuclei": [{"nucleus": "¹⁷O of atom 93", "is": "the most changed O within 4 Å", "neighbours_(and_how_many_O_each_metal_has)": "Ga at 1.81 Å (4 O), Ga at 1.84 Å (5 O), Zn at 2.06 Å (4 O)", "from_the_defect_Å": 3.53, "in_the_perfect_film": "Ga at 1.83 Å (4 O), Ga at 1.87 Å (5 O), Zn at 1.95 Å (4 O)", "moved_from_there_Å": 0.48, "in_the_perfect_film_in_r²SCAN": {"C_Q_MHz": 5.51, "η": 0.84}, "C_Q_MHz": {"r²SCAN": -4.67, "LAK": -4.36, "HSE06": -4.87}, "η": {"r²SCAN": 0.81, "LAK": 0.85, "HSE06": 0.77}}, {"nucleus": "⁷¹Ga of atom 12", "is": "a metal with a share of the trapped electrons", "neighbours": "O at 1.87, 1.92 and 1.98 Å; nearest metal Ga at 2.56 Å", "from_the_defect_Å": 1.45, "in_the_perfect_film": "O at 1.85, 1.85, 1.86 and 1.89 Å; nearest metal Zn at 2.94 Å", "moved_from_there_Å": 0.46, "s_electrons_gained_in_r²SCAN": 0.09, "in_the_perfect_film_in_r²SCAN": {"C_Q_MHz": -9.3, "η": 0.72}, "C_Q_MHz": {"r²SCAN": -14.2, "LAK": -15.3, "HSE06": -14.9}, "η": {"r²SCAN": 0.52, "LAK": 0.46, "HSE06": 0.49}}, {"nucleus": "⁷¹Ga of atom 17", "is": "a metal with a share of the trapped electrons", "neighbours": "O at 1.88, 1.89 and 1.93 Å; nearest metal Ga at 2.56 Å", "from_the_defect_Å": 1.65, "in_the_perfect_film": "O at 1.83, 1.86, 1.87 and 1.92 Å; nearest metal Zn at 2.77 Å", "moved_from_there_Å": 0.23, "s_electrons_gained_in_r²SCAN": 0.07, "in_the_perfect_film_in_r²SCAN": {"C_Q_MHz": 14.1, "η": 0.79}, "C_Q_MHz": {"r²SCAN": 13.2, "LAK": 13.9, "HSE06": 14.0}, "η": {"r²SCAN": 0.53, "LAK": 0.61, "HSE06": 0.55}}], "other_atoms_within_4_Å": {"columns": "the atom (and its neighbours), its distance from the defect in Å, C_Q in MHz in the perfect film in r²SCAN, the same here in r²SCAN, LAK and HSE06, and η here in r²SCAN", "rows": ["Zn 53 (4 O) 2.38 -10.8 -26.0 -26.4 -27.5 0.16", "O 141 (Ga2Zn2, was Ga2Zn) 2.59 -3.85 -4.04 -3.87 -4.18 0.29", "O 153 (Ga2Zn2) 2.76 -2.94 2.42 2.24 2.54 0.78", "O 76 (Ga2Zn) 2.85 5.37 5.21 4.74 5.45 0.38", "O 79 (Ga3) 2.88 6.45 6.11 5.73 6.30 0.28", "O 103 (Ga2Zn, was Ga2Zn2) 2.90 -3.94 4.22 4.03 4.32 0.70", "O 158 (Ga2Zn, was Ga2Zn2) 2.99 3.67 5.09 4.70 5.20 0.53", "O 102 (Ga3) 3.00 6.44 6.49 5.98 6.73 0.15", "O 128 (Ga2Zn) 3.11 4.11 4.19 3.96 4.29 0.11", "Ga 3 (4 O) 3.11 -5.9 -8.0 -8.1 -8.3 0.23", "O 121 (Ga2Zn) 3.21 4.28 4.08 3.80 4.26 0.80", "Ga 44 (4 O) 3.31 19.6 -15.9 -15.8 -16.6 0.30", "O 123 (Ga3) 3.50 5.63 5.22 4.80 5.46 0.15", "Ga 25 (5 O) 3.63 8.2 11.5 11.8 12.0 0.86", "Ga 26 (4 O) 3.65 14.7 13.7 13.9 14.4 0.75", "Zn 70 (5 O) 3.71 -16.5 22.7 23.2 22.8 0.49", "Ga 4 (4 O) 3.73 20.2 21.8 22.0 22.9 0.83", "O 101 (Ga3, was Ga2Zn) 3.98 3.70 4.14 3.91 4.29 0.85"]}, "run_times": ["r²SCAN ground state, with core levels and field gradients, in VASP, 2 runs (167 to 168 atoms): 550 to 808 s each on 16 vCPUs (AMD EPYC, Intel Xeon).", "LAK ground state, with core levels and field gradients, in VASP (167 atoms): 599 s on 16 vCPUs (AMD EPYC).", "HSE06 ground state, with core levels and field gradients, in VASP (167 atoms): 2,927 s on 16 vCPUs (Intel Xeon)."]}